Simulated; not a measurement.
{"formula": "Tl3Dy3PaS8", "space_group": "R-3m", "property": "relaxed structure and formation energy", "method": {"name": "r²SCAN+rVV10", "program": "our DFT code", "known_error": "On compounds of Pa to Cm in our tests, with or without rVV10, it missed over 50 measured formation enthalpies by 0.07 to 0.08 eV per atom and 147 volumes by 2.2% on average. Its competing phases and elements may have used any of our builds. Put on one zero, their energies agreed within 0.13 meV per atom in nine of ten, but about one magnetic run in fifty ended in another state."}, "notes": ["A learned potential took the relaxation's first steps, and DFT finished it. No distortion of lower symmetry was looked for, except any that an order of spins or orbitals brings, so the crystal may be unstable against one.", "The values with spin–orbit coupling rest on a further run, with no atom moved and the spins started along c. All the others leave it out. With Pa to Cm we haven't tested the coupling's effect on the formation energy against measurement, and it can differ much between functionals and between programs.", "The hull is built from a list of measured and predicted phases of these elements, in the same method. Most of those were relaxed by a learned potential and then loosely by DFT, which in a few left the potential's cell as it was.", "A label such as S1 counts that element's sites, in the structure's order.", "Our list of phases has no other structure of this formula, so none was compared.", "Few compounds of Pa have been made, so a missing competing phase is likelier than usual.", "Dy is calculated as trivalent, with its 4f electrons held in the core, so their moment and levels are left out. Its PAW file is pslibrary's, regenerated with an added f projector that was set by agreement with VASP.", "Holding 4f in the core leaves false steps in formation energy from one lanthanide to the next. The energy above the hull mostly cancels these steps. A frozen 4f shell overstates the lanthanides' contraction. In our r²SCAN tests against measured cells, insulators' volumes were typically 2% too large with Pr or Nd and 1 to 2% too small with Dy to Tm, against 0.5% too large with Y, La or Lu.", "A partly filled 5f shell has several states in r²SCAN, and a calculation can end in one that is up to 0.1 eV per atom above the lowest, with another gap and another ranking of the magnetic orders.", "The moments on protactinium are the spins alone, without the orbital moment, which opposes the spin and is usually as large or larger. The real moments on protactinium, and their order, may be quite different, or they may vanish.", "Protactinium has no stable isotope, so this crystal is radioactive.", "In our tests on compounds of Th, Pa and U, spin–orbit coupling's change in the formation energy was up to 0.08 eV per atom more positive in VASP than in our DFT code.", "Its values with spin–orbit coupling are our DFT code's without it, plus the changes that VASP finds in r²SCAN, since our DFT code can't add it with our PAW files that hold 4f electrons in the core.", "r²SCAN+rVV10 can choose the wrong magnetic order, or give one to a crystal that really has none."], "caution": "Some of these results are doubtful; see the notes after them.", "structure": {"cell": {"a": 7.993, "c": 22.4}, "sites": [["Tl", "9d", 0.5, 0, 0.5], ["Dy", "9e", 0.5, 0, 0], ["Pa", "3a", 0, 0, 0], ["S", "6c", 0, 0, 0.2674], ["S", "18h", 0.1662, 0.8338, 0.066]], "relaxed_in": "r²SCAN+rVV10", "before_relaxation": {"source": "a calculated one from the Alexandria database", "space_group": "R-3m", "cell": {"a": 8.053, "c": 22.79}, "sites": [["Tl", "9d", 0.5, 0, 0.5], ["Dy", "9e", 0.5, 0, 0], ["Pa", "3a", 0, 0, 0], ["S", "6c", 0, 0, 0.2684], ["S", "18h", 0.1647, 0.8353, 0.0645]]}}, "values": {"formation_energy_eV_per_atom": -1.747, "energy_above_hull_meV_per_atom": 31, "band_gap_eV": 0.53, "gap_is_direct": false, "least_direct_gap_eV": 0.58, "density_g_per_cm3": 6.38, "volume_Å3_per_atom": 27.54, "magnetic_order_without_4f_moments": "ferromagnetic", "kind_of_order_is_decided_in_this_method": false, "net_moment_without_4f_moments_μB_per_formula_unit": 1.0, "dimensions_of_bonding": 3, "is_polar": false, "nearest_neighbours_Å": {"Dy–S": 2.74, "Pa–S": 2.74, "Tl–S": 3.22}, "neighbours": {"Tl": "6 S (4 at 3.22 and 2 at 3.23 Å) [TlS₆ octahedron, angles 76 to 104°]", "Dy": "6 S at 2.74 Å [DyS₆ octahedron, angles 86 to 94°]", "Pa": "6 S at 2.74 Å [PaS₆ octahedron, angles 86 to 94°]", "S1": "3 Dy at 2.74 Å and 3 Tl at 3.23 Å", "S2": "1 Pa at 2.74 Å, 2 Dy at 2.74 Å and 2 Tl at 3.22 Å"}, "shortest_distances_of_other_pairs_Å": {"Tl–Tl": 4.0, "Dy–Dy": 4.0, "Dy–Pa": 4.0}, "lowest_mixture_of_other_formulas": [{"formula": "TlDyS2", "space_group": "R-3m", "share_of_atoms": 0.8, "formation_energy_eV_per_atom": -1.739, "structure_is_from": "the Materials Project"}, {"formula": "PaS2", "space_group": "P-62m", "share_of_atoms": 0.2, "formation_energy_eV_per_atom": -1.935, "structure_is_by_analogy": true}], "energy_above_that_mixture_meV_per_atom": 31}, "notes_on_the_results": {"notes": ["Through its 6 S, Tl shares edges with 4 Tl, 4 Dy and 2 Pa, and corners with 6 Dy. Through its 6 S, Dy shares edges with 4 Tl, 4 Dy and 2 Pa, and corners with 6 Tl. Through its 6 S, Pa shares edges with 6 Tl and 6 Dy.", "The formation energy is relative to hcp Tl, hcp Dy (taken without spin, though weak 5d moments would lower that metal by about 20 meV per atom in r²SCAN with 4f frozen), tetragonal Pa and orthorhombic S₈.", "The magnetic order is undecided, since the lowest states are too close to rank with confidence.", "The gap depends on the order: in r²SCAN+rVV10 and on the same k-points, another state, with opposed spins and no net moment, has a gap that is 0.06 eV wider.", "The band gap is indirect, from the zone-boundary point k = (0, 0, 1.5) to the zone-boundary point k = (0.5, 0, 0.5). Both edges of the gap belong to the majority spin. The least direct gap within one spin lies at the zone-boundary point k = (0.5, 0, 0.5). r²SCAN puts the filled 5f levels of protactinium too high and the empty ones too low, so the real gap may be much wider than r²SCAN's. The calculation leaves out spin–orbit coupling, which may narrow or close its gap. In our tests on 202 insulators with thallium, it took 0.15 eV off the gap in the median, and up to 1.0. Here k is in the reciprocal axes of the conventional cell.", "In VASP's r²SCAN, the gap with spin–orbit coupling is 0.43 eV, against 0.12 eV without it. Its band edges weren't searched for again with spin–orbit coupling, so its gap with that may be too wide. Its two gaps alone don't show whether spin–orbit coupling has inverted the bands. That doesn't show what the gap in our DFT code's r²SCAN+rVV10 would be with the coupling."]}, "run_times": {"relaxation_and_ground_state": ["The learned potential PET-OMat, first guess at the structure, which DFT may not use (15 atoms): 7 s on 4 vCPUs (AMD EPYC).", "Our DFT code, r²SCAN+rVV10 single point, 2 runs (15 atoms, spin-polarised): 21 s (50 k-points, light settings) and 52 s (25 k-points) on 4 vCPUs.", "Our DFT code, r²SCAN+rVV10 single point, 5 runs (spin-polarised, light settings): from 11 s (15 atoms, 4×4×4 k-mesh) to 69 s (60 atoms, 16 k-points) on 16 vCPUs (AMD EPYC), summing to 2.3 min.", "Our DFT code, r²SCAN+rVV10 relaxation, 2 runs (15 atoms, spin-polarised): 9 s (128 k-points, 2 steps) and 14 s (4×4×4 k-mesh, 5 steps) on 16 vCPUs (AMD EPYC).", "Our DFT code, r²SCAN+rVV10 single point (15 atoms, 128 k-points, spin-polarised): 11 s on 16 vCPUs (AMD EPYC).", "Our DFT code, r²SCAN+rVV10 single point (15 atoms, 50 k-points, light settings): 5 s on 4 vCPUs (AMD EPYC).", "Our DFT code, r²SCAN+rVV10 relaxation, 2 runs (spin-polarised, 2 steps): 27 s (15 atoms, 100 k-points) and 80 s (30 atoms, 64 k-points) on 16 vCPUs (AMD EPYC).", "Our DFT code, r²SCAN+rVV10 single point with band energies, 3 runs (15 atoms, 128 k-points, spin-polarised): from 13 s (bands at 27 k-points) to 16 s (bands at 29 k-points) on 16 vCPUs (AMD EPYC), summing to 45 s."]}}